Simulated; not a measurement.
{"formula": "ZnInCl3", "space_group": "P1", "property": "Bader charges", "method": {"name": "r²SCAN+rVV10, with Bader's analysis of the density", "program": "our DFT code", "known_error": "In our tests on over 100 crystals, our DFT code's and VASP's mean charges of an element differed by 0.01 e in the median, and by about 0.3 e at most, in perchlorates, where our DFT code's match a calculation with all the electrons."}, "notes": ["A Bader charge is not an oxidation state: in a salt it's usually smaller, and in an alloy it also counts how the atoms share the space.", "Our own script averages the atoms' charges, and gives any maximum of the density on a bond between two like atoms of a non-metal or metalloid to those atoms.", "The remaining notes are on the crystal's structure and ground state.", "The gap of a halide in r²SCAN+rVV10 is typically 25 to 35% too narrow, by our tests."], "caution": "The crystal's structure or ground state is in some doubt; see the notes after the results.", "values": {"mean_charges_e": {"Zn": 1.17, "In": 0.81, "Cl": -0.66}, "mean_basin_volumes_Å3": {"Zn": 12.1, "In": 31.8, "Cl": 29.3}}, "structure": {"cell": {"a": 6.306, "b": 5.942, "c": 7.115, "alpha": 82.07, "beta": 90.02, "gamma": 87.5}, "sites": [["Zn", "1a", 0, 0, 0], ["Zn", "1a", 0.4996, 0.0463, 0.6944], ["In", "1a", 0.0511, 0.6495, 0.5584], ["In", "1a", 0.5576, 0.5227, 0.1553], ["Cl", "1a", 0.0331, 0.6228, -0.0067], ["Cl", "1a", 0.3067, 0.2214, 0.4524], ["Cl", "1a", 0.3424, 0.1215, 0.9746], ["Cl", "1a", 0.5215, 0.6707, 0.6867], ["Cl", "1a", 0.8391, 0.1666, 0.7198], ["Cl", "1a", 0.8139, 0.087, 0.2444]], "relaxed_in": "r²SCAN+rVV10", "starting_structure": "a calculated one from the Open Quantum Materials Database"}, "ground_state": {"method": "r²SCAN+rVV10", "program": "our DFT code", "energy_above_hull_meV_per_atom": 11, "magnetic_order": "none"}, "notes_on_the_results": {"notes": ["The remaining notes are on the crystal's structure and ground state.", "The crystal's relaxation moved far from the starting structure."]}, "run_times": {"this_property": ["Our DFT code, r²SCAN+rVV10 single point with Bader charges (10 atoms, 160 k-points): 11 s on 16 vCPUs (AMD EPYC)."]}}